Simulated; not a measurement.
{"material": "amorphous SiO₂/largely crystalline HfO₂ with an oxide layer of 75% V and 25% Y", "family": "dipole layers between amorphous silica and largely crystalline hafnia", "design": {"dopant": "V", "codopant": "Y", "share": 25}, "added_cations_1e14_per_cm2": {"V": 5.44, "Y": 1.81}, "method": "Learned potentials made this structure. NEP89 quenched the two films, and PET-MAD relaxed them, and then, with every mass set to 25 u, melted the middle of the stack at 5000 K, held it at 3200 K for 4.5 ps, cooled it to 1400 K in 9 ps and then to 100 K, and relaxed it. r²SCAN at 500 eV (PAW, Γ point, dipole correction) then relaxed it for up to 12 steps, towards 0.12 eV/Å. Atoms tagged 0 stayed where the potentials put them, and those tagged 2 moved as one body. The undoped stacks' and crystalline oxides' values were calculated beforehand in the DFT code, with the same PAW files. A threshold shift is the vacuum step of a blank, which is the same stack with a layer of HfO₂, less this stack's.", "check_against_measurements": "This method missed its check: for six elements, differences between mean shifts were 0.32 V off, where 0.25 was allowed and predicting no change gives 0.44. That supports a large change's direction, and not its size. The other quantities are unchecked. No measured shift was compared for V. Measured with Y alone, in other stacks: −0.14 V for 0.1 nm of its oxide, and −0.22 V for 0.7 nm (Zheng et al., IEEE Transactions on Electron Devices, 2022).", "limits": "There is no silicon channel, gate metal or fixed charge, and the layer was put at the interface by hand. The potentials have no explicit long-range electrostatics. PET-MAD's energies favour large dipoles more than r²SCAN's do, so it probably exaggerates differences between layers. The slab's free faces can set its gap. The melt's height is fixed by an assumed volume for each oxide, which the added thickness mostly repeats.", "note": "This is one small glass. Its step scatters from glass to glass by 0.6 to 1.2 V, depending on the layer, so only the mean of many is a prediction. A state's shares are as the DFT code divides it among the atoms, and another division would give other shares.", "zero_of_the_shifts": "The blank only adds HfO₂ to HfO₂, which should shift nothing, yet its vacuum step lies 0.26 ± 0.05 V from that of the stack with no layer, for an unknown cause. So the zero of these shifts is unsure by about that much, and those from the blank were mostly more negative than the measured ones.", "threshold_shift_of_all_cells_V": {"mean": -0.318, "standard_error": 0.074, "cells": 126, "mean_from_the_stack_with_no_layer": -0.05}, "r2SCAN": {"vacuum_step_hafnia_less_silica_eV": -2.645, "slab_gap_eV": 2.247, "highest_filled_state_shares": {"O": 0.94, "Si": 0.02, "Hf": 0.02, "Y": 0.0, "V": 0.01}, "lowest_empty_state_shares": {"O": 0.27, "Si": 0.0, "Hf": 0.02, "Y": 0.0, "V": 0.7}, "threshold_shift_V": 0.642, "largest_force_left_eV_per_angstrom": 0.067, "dopants": {"V": {"effective_coordination_number": 3.96, "oxygen_bond_angstrom": 1.728, "share_of_its_oxygens_on_Si": 0.05, "share_of_its_oxygens_on_Hf": 0.59}, "Y": {"effective_coordination_number": 5.01, "oxygen_bond_angstrom": 2.283, "share_of_its_oxygens_on_Si": 0.3, "share_of_its_oxygens_on_Hf": 0.3}}, "Si_O_Si_bridges": 43, "oxygens_on_one_Si": 10, "O_O_bonds": 0}, "structure_from_the_learned_potentials": {"cell_angstrom": [10.5, 10.5, 31.0], "elements": "O O Si O Si Si Si O O O O Si O O O O O O O Si O Si O Si O Si Si O O Si O Si O O O O O Si O O Si O Si Si O O Si O O O O Si Si O O O Si O Si O O O O O O O O Si O Si Si O Hf O O Hf O Hf O O Hf O Hf O O O O O Hf Hf O O Hf O O O O Hf O O Hf O O O O O O O Hf Hf O O O O Hf O Hf O Hf Hf O O Hf Hf Hf O O Hf O O Hf O Hf O O O O Hf O Hf O O O O O O O O Y V O O O O O O O Y O O O V V O V V O V O O", "tags": "01110001101101101001010101101101101111000100010111111011000110001001110122111111122221211221121121211211112212212122222112221121222221112211212111111111111111111111111111", "positions_angstrom": [[1.367, 3.552, 9.507], [2.059, 5.172, 11.348], [6.895, 4.834, 10.048], [5.669, 4.676, 13.683], [2.68, 0.043, 7.712], [1.785, 3.06, 8.011], [7.221, 2.867, 6.396], [5.616, 0.096, 14.396], [8.886, 8.868, 11.25], [1.906, 1.447, 7.944], [6.763, 9.871, 12.145], [3.482, 7.884, 12.724], [5.672, 4.278, 9.099], [1.239, 0.127, 14.684], [4.868, 7.171, 13.015], [3.459, 10.0, 9.058], [3.521, 1.867, 14.004], [0.466, 3.497, 7.086], [2.461, 7.602, 9.038], [10.346, 3.494, 13.155], [6.526, 1.433, 5.995], [10.292, 0.953, 14.937], [8.234, 2.994, 7.748], [7.858, 10.065, 10.956], [9.153, 5.465, 7.018], [6.041, 6.04, 12.86], [7.877, 2.446, 11.797], [6.089, 9.77, 7.229], [8.466, 1.076, 11.097], [5.89, 0.551, 12.863], [8.081, 5.749, 9.337], [10.452, 8.586, 11.213], [0.699, 2.975, 11.894], [5.876, 3.805, 6.609], [0.062, 2.46, 14.376], [0.194, 6.984, 11.388], [6.341, 5.761, 11.284], [1.881, 3.615, 11.015], [10.291, 7.312, 8.331], [7.688, 7.738, 7.807], [4.943, 3.433, 7.92], [0.592, 9.179, 12.564], [8.811, 6.591, 8.139], [9.366, 3.856, 6.866], [3.839, 0.305, 6.564], [3.581, 8.372, 11.185], [5.399, 0.698, 6.961], [3.261, 2.866, 11.377], [7.179, 6.569, 13.915], [6.261, 2.158, 19.445], [2.219, 6.949, 13.126], [1.139, 6.051, 12.334], [8.438, 0.052, 20.609], [5.242, 8.067, 9.019], [7.474, 3.449, 10.617], [0.293, 5.066, 13.341], [3.756, 8.474, 9.59], [8.5, 3.417, 5.476], [6.584, 8.789, 8.396], [4.612, 0.719, 11.909], [9.036, 0.1, 14.464], [1.533, 9.385, 7.416], [3.312, 3.668, 7.709], [7.314, 9.8, 9.445], [6.702, 1.949, 12.789], [0.505, 9.265, 9.808], [5.182, 1.82, 8.151], [1.732, 10.057, 13.236], [8.805, 3.358, 12.749], [3.377, 1.628, 12.423], [1.046, 8.33, 8.595], [3.11, 9.229, 13.628], [8.498, 9.621, 23.989], [5.0, 0.557, 25.516], [8.945, 5.614, 18.28], [10.355, 2.65, 21.322], [0.57, 1.82, 19.357], [4.725, 5.444, 20.063], [8.406, 6.988, 21.785], [6.998, 10.031, 20.047], [1.47, 5.123, 19.992], [10.246, 5.489, 23.708], [1.494, 4.37, 23.993], [3.248, 0.233, 23.704], [3.246, 5.481, 23.698], [8.489, 1.59, 21.08], [10.248, 0.238, 23.696], [0.21, 3.569, 17.326], [3.471, 8.212, 21.38], [6.748, 6.957, 25.09], [1.496, 0.555, 25.517], [1.533, 9.136, 21.772], [5.0, 0.514, 19.777], [1.493, 2.998, 25.467], [2.868, 6.433, 20.704], [1.452, 5.997, 18.163], [4.993, 2.999, 25.471], [8.622, 5.522, 20.345], [3.246, 2.955, 23.511], [7.193, 1.192, 16.433], [6.638, 3.02, 21.271], [8.495, 5.809, 25.523], [8.469, 9.507, 21.92], [1.506, 4.022, 21.816], [10.167, 4.112, 19.983], [4.982, 0.995, 17.713], [10.246, 8.212, 23.51], [6.747, 8.21, 23.506], [6.803, 8.197, 21.329], [10.248, 6.959, 25.095], [4.997, 5.808, 25.512], [5.24, 6.968, 21.277], [10.248, 2.962, 23.509], [8.462, 4.044, 21.852], [3.248, 6.954, 25.086], [3.247, 8.207, 23.502], [10.249, 1.706, 25.091], [6.749, 0.238, 23.699], [6.748, 1.704, 25.094], [3.224, 2.66, 21.402], [3.237, 4.047, 19.792], [8.498, 0.556, 25.517], [1.497, 9.621, 23.988], [3.248, 1.704, 25.095], [10.2, 8.243, 21.366], [4.904, 4.143, 21.816], [8.497, 8.251, 25.463], [1.613, 0.058, 19.905], [4.996, 8.249, 25.46], [8.499, 2.997, 25.465], [4.997, 4.366, 23.992], [6.748, 5.485, 23.701], [8.498, 4.373, 23.995], [10.211, 1.119, 16.556], [8.146, 2.938, 18.092], [2.598, 7.988, 16.81], [1.499, 8.249, 25.461], [4.998, 9.62, 23.989], [5.116, 9.402, 21.87], [6.566, 5.216, 15.366], [1.499, 5.808, 25.518], [4.69, 6.734, 18.485], [6.742, 2.959, 23.514], [5.06, 1.624, 21.539], [7.311, 6.9, 16.607], [1.716, 0.126, 17.882], [4.771, 6.23, 15.876], [2.059, 0.698, 12.17], [3.689, 0.636, 15.724], [6.424, 2.183, 17.503], [6.678, 4.76, 20.08], [10.12, 7.694, 17.147], [5.89, 3.554, 16.675], [1.455, 1.418, 21.653], [3.201, 1.4, 19.831], [9.875, 9.98, 20.083], [7.717, 7.422, 19.483], [7.326, 9.696, 15.424], [8.067, 9.165, 17.486], [2.343, 2.231, 16.704], [1.12, 8.416, 19.317], [1.012, 1.731, 17.548], [9.119, 4.095, 17.351], [0.059, 6.466, 20.677], [1.19, 7.624, 17.818], [8.308, 7.558, 17.766], [5.165, 8.846, 16.544], [4.338, 7.448, 16.931], [8.416, 4.416, 15.828], [3.524, 9.45, 19.832]]}, "structure_after_r2SCAN": {"cell_angstrom": [10.5, 10.5, 31.0], "elements": "O O Si O Si Si Si O O O O Si O O O O O O O Si O Si O Si O Si Si O O Si O Si O O O O O Si O O Si O Si Si O O Si O O O O Si Si O O O Si O Si O O O O O O O O Si O Si Si O Hf O O Hf O Hf O O Hf O Hf O O O O O Hf Hf O O Hf O O O O Hf O O Hf O O O O O O O Hf Hf O O O O Hf O Hf O Hf Hf O O Hf Hf Hf O O Hf O O Hf O Hf O O O O Hf O Hf O O O O O O O O Y V O O O O O O O Y O O O V V O V V O V O O", "tags": "01110001101101101001010101101101101111000100010111111011000110001001110122111111122221211221121121211211112212212122222112221121222221112211212111111111111111111111111111", "positions_angstrom": [[1.367, 3.552, 9.507], [2.121, 5.26, 11.285], [6.898, 4.84, 10.024], [6.024, 4.915, 13.796], [2.68, 0.043, 7.712], [1.785, 3.06, 8.011], [7.221, 2.867, 6.396], [5.751, 0.237, 14.42], [8.946, 8.943, 11.29], [1.906, 1.447, 7.944], [6.845, 9.944, 12.169], [3.568, 7.93, 12.716], [5.672, 4.278, 9.099], [1.497, 0.313, 14.675], [4.955, 7.222, 12.99], [3.459, 10.0, 9.058], [3.709, 2.049, 13.924], [0.466, 3.497, 7.086], [2.461, 7.602, 9.038], [10.473, 3.602, 13.123], [6.526, 1.433, 5.995], [10.608, 1.174, 14.982], [8.234, 2.994, 7.748], [7.899, 10.104, 10.935], [9.153, 5.465, 7.018], [6.196, 6.192, 12.779], [7.975, 2.488, 11.774], [6.089, 9.77, 7.229], [8.516, 1.115, 11.048], [5.989, 0.643, 12.862], [8.081, 5.749, 9.337], [10.514, 8.677, 11.256], [0.868, 3.04, 11.923], [5.876, 3.805, 6.609], [0.264, 2.68, 14.408], [0.274, 7.086, 11.412], [6.323, 5.79, 11.223], [1.979, 3.694, 10.972], [10.291, 7.312, 8.331], [7.688, 7.738, 7.807], [4.943, 3.433, 7.92], [0.699, 9.318, 12.572], [8.811, 6.591, 8.139], [9.366, 3.856, 6.866], [3.839, 0.305, 6.564], [3.606, 8.396, 11.177], [5.399, 0.698, 6.961], [3.383, 2.967, 11.287], [7.438, 6.884, 13.603], [6.914, 2.668, 19.291], [2.316, 6.989, 13.134], [1.233, 6.137, 12.304], [9.107, 0.611, 20.432], [5.242, 8.067, 9.019], [7.508, 3.488, 10.625], [0.364, 5.175, 13.292], [3.756, 8.474, 9.59], [8.5, 3.417, 5.476], [6.584, 8.789, 8.396], [4.748, 0.826, 11.868], [9.359, 0.316, 14.531], [1.533, 9.385, 7.416], [3.312, 3.668, 7.709], [7.314, 9.8, 9.445], [6.838, 2.017, 12.818], [0.505, 9.265, 9.808], [5.182, 1.82, 8.151], [1.893, 10.159, 13.222], [8.953, 3.374, 12.698], [3.516, 1.752, 12.362], [1.046, 8.33, 8.595], [3.235, 9.284, 13.586], [9.178, 10.176, 23.819], [5.68, 1.112, 25.346], [9.478, 6.136, 18.075], [11.011, 3.232, 21.149], [1.231, 2.409, 19.184], [5.392, 5.959, 19.978], [9.079, 7.561, 21.601], [7.664, 10.586, 19.892], [2.142, 5.695, 19.833], [10.925, 6.044, 23.537], [2.173, 4.925, 23.823], [3.928, 0.788, 23.534], [3.926, 6.035, 23.528], [9.15, 2.148, 20.916], [10.928, 0.793, 23.526], [0.728, 4.069, 17.091], [4.141, 8.767, 21.212], [7.427, 7.511, 24.919], [2.175, 1.11, 25.347], [2.208, 9.693, 21.602], [5.647, 1.044, 19.641], [2.173, 3.552, 25.297], [3.527, 6.971, 20.6], [2.108, 6.572, 17.995], [5.672, 3.554, 25.301], [9.291, 6.083, 20.158], [3.925, 3.51, 23.341], [7.598, 1.739, 16.188], [7.317, 3.546, 21.096], [9.174, 6.364, 25.353], [9.149, 10.079, 21.747], [2.156, 4.59, 21.649], [10.837, 4.687, 19.782], [5.502, 1.566, 17.61], [10.926, 8.767, 23.34], [7.426, 8.765, 23.336], [7.48, 8.758, 21.145], [10.927, 7.514, 24.925], [5.676, 6.362, 25.342], [5.914, 7.541, 21.102], [10.928, 3.517, 23.339], [9.155, 4.602, 21.68], [3.927, 7.509, 24.916], [3.926, 8.761, 23.332], [10.928, 2.26, 24.921], [7.428, 0.792, 23.529], [7.427, 2.258, 24.924], [3.872, 3.204, 21.247], [3.891, 4.587, 19.648], [9.178, 1.11, 25.347], [2.176, 10.175, 23.818], [3.927, 2.258, 24.925], [10.878, 8.812, 21.184], [5.574, 4.69, 21.676], [9.176, 8.806, 25.292], [2.282, 0.615, 19.687], [5.676, 8.803, 25.29], [9.178, 3.552, 25.294], [5.676, 4.921, 23.822], [7.427, 6.04, 23.531], [9.177, 4.927, 23.824], [10.682, 1.466, 16.596], [8.708, 3.448, 17.852], [3.2, 8.642, 16.669], [2.179, 8.804, 25.291], [5.678, 10.175, 23.818], [5.78, 9.974, 21.686], [7.077, 5.75, 15.237], [2.179, 6.363, 25.348], [5.238, 7.192, 18.391], [7.422, 3.513, 23.343], [5.722, 2.188, 21.393], [7.99, 7.628, 16.286], [2.398, 0.695, 17.69], [5.405, 6.928, 15.77], [2.217, 0.794, 12.15], [3.981, 1.022, 15.774], [6.941, 2.722, 17.328], [7.346, 5.285, 19.932], [10.727, 8.258, 16.995], [6.405, 4.161, 16.63], [2.095, 1.993, 21.487], [3.856, 1.934, 19.708], [10.55, 10.563, 19.911], [8.374, 7.982, 19.303], [7.608, 10.053, 15.42], [8.692, 9.781, 17.425], [2.806, 2.802, 16.502], [1.753, 8.972, 19.156], [1.496, 2.318, 17.379], [9.641, 4.635, 17.128], [0.719, 7.033, 20.496], [1.805, 8.194, 17.651], [8.945, 8.171, 17.567], [5.798, 9.403, 16.818], [4.904, 8.014, 16.92], [8.954, 4.978, 15.61], [4.173, 9.97, 19.642]]}, "run_times": ["melt and quench of 2 cells with the learned potential PET-MAD, 64 runs (170 atoms): 2,615 to 6,395 s each on 4 vCPUs (AMD EPYC, Intel Xeon).", "r²SCAN relaxation, 128 runs (170 atoms): 99 to 728 s each on 16 vCPUs (AMD EPYC, Intel Xeon).", "HSE06 single point, 4 runs (170 atoms): 606 to 1,028 s each on 16 vCPUs (AMD EPYC, Intel Xeon)."]}